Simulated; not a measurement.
{"formula": "La2VRh3As4", "space_group": "P-4m2", "property": "magnetic ground state among collinear orders", "method": {"name": "r²SCAN", "program": "dft", "known_error": "On metals of V to Ni other than oxides and halides in our tests, it told rightly whether a magnet has a net moment or is an antiferromagnet in 82 of 96, made strong magnets' net moments 14% too large on average, and gave moments to 13 of 22 that have no magnetic order. Its competing phases and elements may have used any of our builds. Put on one zero, their energies agreed within 0.13 meV per atom in nine of ten, but about one magnetic run in fifty ended in another state."}, "notes": ["The moments are spins alone, and a site's is that within a sphere whose radius is about 0.4 of its atom's shortest bond.", "A label such as Rh1 counts that element's sites, in the structure's order.", "Plain r²SCAN's moments in the antiferromagnetic metals that we tested were about right where the measured ones are large, but 1 to 2 μB too high where those are about 2 μB or less. Plain r²SCAN also gives moments, small or large, to many metals that have no magnetic order."], "caution": "Some of these results are doubtful; see the notes after them.", "structure": {"cell": {"a": 4.356, "c": 9.988}, "sites": [["La", "2g", 0, 0.5, 0.2608], ["V", "1a", 0, 0, 0], ["Rh", "1b", 0.5, 0.5, 0], ["Rh", "2g", 0, 0.5, 0.6134], ["As", "1c", 0.5, 0.5, 0.5], ["As", "1d", 0, 0, 0.5], ["As", "2g", 0, 0.5, 0.8669]], "relaxed_in": "r²SCAN", "starting_structure": "a calculated one from the Alexandria database"}, "values": {"magnetic_order": "antiferromagnetic", "kind_of_order_is_decided_in_this_method": true, "net_moment_μB_per_formula_unit": 0.0, "site_moments_μB": {"La": [0.04, -0.04], "V": [2.1, -2.1], "Rh1": [0.14, -0.14], "As3": [0.08, -0.08]}, "list_of_orders": [{"order": "the ground state's order (spins opposed in none of the V–V pairs at 4.36 Å and all at 9.99 Å)", "energy_meV_per_magnetic_atom": -9.1}, {"order": "spins opposed in none of the V–V pairs at 4.36 Å and half at 9.99 Å", "energy_meV_per_magnetic_atom": -8.8}, {"order": "parallel spins", "energy_meV_per_magnetic_atom": 0}, {"order": "spins opposed in half of the V–V pairs at 4.36 Å and all at 9.99 Å", "energy_meV_per_magnetic_atom": 152}, {"order": "spins opposed in all of the V–V pairs at 4.36 Å and all at 9.99 Å", "energy_meV_per_magnetic_atom": 173}]}, "ground_state": {"method": "r²SCAN", "program": "dft", "energy_above_hull_meV_per_atom": 41}, "notes_on_the_results": {"notes": ["By their coarse meshes of k-points, the list's energies can be several meV off.", "Spins are parallel out to 9.74 Å, and opposed in all of the V–V pairs at 9.99 Å and in all at 10.90 Å. The spins form alternating (001) layers, 10.0 Å apart.", "This is the lowest state found from eight collinear starts. The list's distances and energies, per V, are from rougher runs with fewer k-points, on the structure relaxed from parallel spins. With the full k-points, and relaxed only where that promised a gain, this state lies 8.3 meV per V below parallel spins. Relaxing this order promised next to no gain, so its structure is the one to which the parallel start relaxed. The list leaves out further states, from +154 up."]}}